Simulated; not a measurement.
{"formula": "Fe2ICl6", "space_group": "C2/c", "property": "electric field gradients and quadrupole couplings", "method": {"name": "r²SCAN+U+rVV10 (U = 2.5 eV on Fe)", "program": "dft", "known_error": "These runs use the DFT code's usual PAW data, as the ground state did."}, "notes": ["The gradients are for atoms at rest. Vzz is the tensor's principal value of largest size. A coupling is the size of eQVzz/h, for the isotope's tabulated quadrupole moment Q (Stone, IAEA, INDC(NDS)-0833, 2021). A site's number counts its element's sites in the structure's order.", "Spin–orbit coupling is left out, which can move the gradients at and beside I. In our tests it moved some heavy elements' by next to nothing, and Bi's in Bi₂Se₃ by over half.", "The gradients are those of the magnetic state, whose order, uneven filling of the orbitals or slight distortion can give a site a gradient or an asymmetry that the structure's symmetry forbids. Where it makes a site's atoms differ, the largest is given. An NQR line leaves out the hyperfine field of that order, which would split it.", "The remaining notes are on the crystal's structure and ground state.", "r²SCAN+U+rVV10 can choose the wrong magnetic order, or give one to a crystal that really has none."], "caution": "Some of these results are doubtful; see the notes after them.", "structure": {"cell": {"a": 16.84, "b": 12.368, "c": 5.752, "beta": 111.93}, "sites": [["Fe", "8f", 0.1697, 0.105, 0.0755], ["I", "4e", 0, 0.5287, 0.25], ["Cl", "8f", 0.0698, 0.2091, 0.085], ["Cl", "8f", 0.1471, 0.0731, 0.6614], ["Cl", "8f", 0.2015, 0.3496, 0.7021]], "relaxed_in": "r²SCAN+U+rVV10 (U = 2.5 eV on Fe)", "starting_structure": "a calculated one from the Alexandria database"}, "values": {"sites": {"Fe": {"Vzz_1e21_V_per_m2": 9.25, "asymmetry": 1.0}, "I": {"Vzz_1e21_V_per_m2": 118, "asymmetry": 0.34, "isotope": "127I", "quadrupole_coupling_size_MHz": 1968, "highest_NQR_line_MHz": 577}, "Cl1": {"Vzz_1e21_V_per_m2": 9.31, "asymmetry": 0.25, "Vzz_axis": "towards a neighbouring Fe", "isotope": "35Cl", "quadrupole_coupling_size_MHz": 18.4, "highest_NQR_line_MHz": 9.29}, "Cl2": {"Vzz_1e21_V_per_m2": 10.4, "asymmetry": 0.95, "Vzz_axis": "at 33° to its shortest bond (to Fe)", "isotope": "35Cl", "quadrupole_coupling_size_MHz": 20.6, "highest_NQR_line_MHz": 11.8}, "Cl3": {"Vzz_1e21_V_per_m2": 9.16, "asymmetry": 0.26, "Vzz_axis": "towards a neighbouring Fe", "isotope": "35Cl", "quadrupole_coupling_size_MHz": 18.1, "highest_NQR_line_MHz": 9.16}}}, "ground_state": {"method": "r²SCAN+U+rVV10", "program": "dft", "energy_above_hull_meV_per_atom": 119, "magnetic_order": "antiferromagnetic"}, "notes_on_the_results": {"notes": ["By Löwdin's projections in the DFT code, Cl1's p orbital along the axis of Vzz holds 1.72 electrons, and the two across it 1.88 each on average; Cl2's p orbital along the axis of Vzz holds 1.75 electrons, and the two across it 1.89 each on average; Cl3's p orbital along the axis of Vzz holds 1.73 electrons, and the two across it 1.88 each on average. These counts move charge from anions to cations, so they compare only between sites with like neighbours, and to about 0.03 electron. In our tests an imbalance of under 0.2 electron followed the gradient poorly.", "At Fe and I, a coarser mesh of k-points may change the gradient by up to a quarter, or by 0.04 × 10²¹ V/m² where it is small.", "Where the asymmetry is near 1, Vzz's sign and axis say little.", "The remaining notes are on the crystal's structure and ground state.", "The crystal's relaxation moved far from the starting structure.", "The electrons with a U may settle in several states, and this is the lowest that a search found in this cell.", "The crystal comes out as a metal with its U, which suits insulators: a U favours moments, and an order of charges or orbitals that would open a gap can be missed."]}, "run_times": {"this_property": ["r²SCAN+U+rVV10 single point with electric field gradients, 2 runs (36 atoms, 108 k-points, spin-polarised): 2.4 to 6.0 min each on 16 vCPUs (Intel Xeon).", "r²SCAN+U+rVV10 search for the lowest filling of the orbitals with electric field gradients (36 atoms, 108 k-points, spin-polarised): 7.2 min on 16 vCPUs (Intel Xeon).", "r²SCAN+U+rVV10 single point with electric field gradients on a coarser k-mesh as a check (36 atoms, 48 k-points, spin-polarised): 1.7 min on 16 vCPUs (Intel Xeon).", "r²SCAN+U+rVV10 single point (36 atoms, 45 k-points, spin-polarised): 2.6 min on 16 vCPUs (Intel Xeon).", "Together these used 5.3 vCPU-hours."]}}